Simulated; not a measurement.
{"formula": "C16H17NSi", "space_group": "P2_1/m", "property": "effective masses", "method": {"name": "r²SCAN+rVV10 without spin–orbit coupling or phonons, as the bare bands' conductivity masses, averaged over each edge's carriers at 300 K", "program": "The DFT code and BoltzTraP2 26.3.1"}, "notes": ["A carrier's mass is the harmonic mean over directions.", "The distance to the next band is the least at one k-point, among the states within 0.1 eV of the edge.", "A density-of-states mass gives the effective density of states at 300 K, and can lie under the conductivity mass where a band isn't parabolic.", "Coordinates of k are in the reciprocal axes of the conventional cell.", "The remaining notes are on the crystal's structure and ground state.", "In a crystal of molecules, the gap in r²SCAN+rVV10 was typically 35 to 45% narrower than by G₀W₀ in our tests."], "caution": "Some of these results are doubtful; see the notes after them.", "structure": {"cell": {"a": 9.048, "b": 6.9, "c": 10.465, "beta": 96.29}, "sites": [["N", "2e", 0.2523, 0.25, 0.4189], ["H", "2e", 0.0448, 0.25, 0.9719], ["H", "2e", 0.0725, 0.25, 0.738], ["H", "2e", 0.3486, 0.25, 0.7381], ["H", "2e", 0.4548, 0.25, 0.5289], ["H", "2e", 0.4442, 0.25, 0.9885], ["H", "2e", 0.653, 0.25, 0.1662], ["H", "2e", 0.6717, 0.25, 0.3987], ["H", "2e", 0.7733, 0.25, 0.9643], ["H", "2e", 0.8215, 0.25, 0.6101], ["H", "4f", 0.2783, 0.1214, 0.9443], ["H", "4f", 0.311, 0.582, 0.2643], ["H", "4f", 0.4731, 0.0468, 0.317], ["H", "4f", 0.4493, 0.5499, 0.1595], ["Si", "2e", 0.2973, 0.25, 0.1718], ["C", "2e", -0.004, 0.25, 0.0619], ["C", "2e", 0.0177, 0.25, 0.2924], ["C", "2e", 0.0326, 0.25, 0.531], ["C", "2e", 0.0881, 0.25, 0.1774], ["C", "2e", 0.1036, 0.25, 0.4167], ["C", "2e", 0.1233, 0.25, 0.6487], ["C", "2e", 0.2755, 0.25, 0.6492], ["C", "2e", 0.3348, 0.25, 0.5311], ["C", "2e", 0.3241, 0.25, -0.0048], ["C", "2e", 0.7733, 0.25, 0.1687], ["C", "2e", 0.7922, 0.25, 0.4055], ["C", "2e", 0.8404, 0.25, 0.0569], ["C", "2e", 0.8603, 0.25, 0.2886], ["C", "2e", 0.8744, 0.25, 0.522], ["C", "4f", 0.3921, 0.0203, 0.2337]], "relaxed_in": "r²SCAN+rVV10", "starting_structure": "a measured one from the Crystallography Open Database"}, "values": {"electron_mass_mₑ": 1.8, "electron_masses_by_direction_mₑ": {"at 12° from the normal to the ab plane": 1.2, "at 12° from a": 2.1, "along b": 2.7}, "electron_density_of_states_mass_mₑ": 1.7, "effective_density_of_conduction_states_at_300_K_per_cm3": 5.5e+19, "conduction_bottom_at": "Γ", "distance_to_the_next_conduction_band_eV": 0.15, "hole_mass_mₑ": 7.4, "hole_masses_by_direction_mₑ": {"along b": 4.2, "at 13° from [101]": 7.8, "at 21° from [10−1]": 23}, "hole_density_of_states_mass_mₑ": 6.0, "effective_density_of_valence_states_at_300_K_per_cm3": 3.7e+20, "valence_top_at": "zone-boundary point k = (0.5, 0, −0.5)", "distance_to_the_next_valence_band_eV": 0.02}, "ground_state": {"method": "r²SCAN+rVV10", "program": "dft", "energy_above_hull_meV_per_atom": 168, "magnetic_order": "none"}, "notes_on_the_results": {"on_the_method": {"known_error": "We have no test on crystals of molecules or on bands as narrow as its holes', whose masses depend strongly on the functional, and whose real carriers often hop as small polarons."}}, "run_times": {"this_property": ["r²SCAN+rVV10 single point with band energies, 5 runs (70 atoms, 18 k-points): from 11 s (bands at 28 k-points) to 54 s (bands at 320 k-points) on 16 vCPUs (AMD EPYC), summing to 2.7 min.", "BoltzTraP2, band interpolation and Boltzmann transport (70 atoms, 8 bands, 302 irreducible k-points): 4 s on 4 vCPUs (AMD EPYC).", "Together these used 43 vCPU-minutes."]}}